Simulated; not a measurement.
{"material": "amorphous Ta₀.₉Hf₀.₁O₂.₄₅ on Si₃Ge", "family": "amorphous insulators on silicon, germanium and other cubic channels", "design": {"channel": "Si3Ge", "host": "Ta", "guest": "Hf", "share": 0.1, "nitrogen": 0}, "what": "one periodic stack of amorphous Ta₀.₉Hf₀.₁O₂.₄₅ and Si₃Ge(001), with two interfaces", "formula": "Hf3Ta28Ge24O92Si64", "method": "A stack is periodic, with two abrupt interfaces on Si₃Ge(001), and has no native oxide, interlayer, hydrogen or fixed charge. The insulator has just enough extra anions to take the electrons of the faces' cut bonds. The channel is an unstrained, ordered cell of eight atoms, and not a random alloy. The insulator was melted and quenched between the faces by the learned potential PET-MAD, with every mass set to 25 u, under restraints that keep the channel whole, its back bonds free of anions, the anions apart and the film unpolarised. Then r²SCAN relaxed it for up to about eight steps at one k-point, with the channel's inner planes held, and lined up the two sides by the potentials at their atoms. The insulator's edges are medians over 6 cells of the glass alone, which PET-MAD quenched and r²SCAN relaxed. They are from PBE0 with 1/ε∞ of exact exchange, in one snapshot of PET-MAD's zero-point and 300 K vibrations. The channel's edges are HSE06's at r²SCAN's lattice, with the valence edge raised as spin–orbit coupling raises r²SCAN's. The code is our DFT code, but for the channel's lattice and spin–orbit shift and the glass's ε∞, which are VASP's.", "check_against_measurements": {"summary": "This method failed its check, against internal photoemission from one group on 12 channels and photoemission from seven groups on silicon. Between channels, a change in the insulator's conduction edge over the channel's valence edge was 0.68 eV off (root mean square), where 0.5 was allowed and predicting no change gives 0.70. A change of insulator was 0.69 eV off for electrons, against 0.64, and 0.87 for holes, against 0.92. Without silica, both were about twice as far off as predicting no change. Against internal photoemission, the conduction edges of insulators other than silica lay 0.5 eV too low on silicon, on average, and 0.5 eV too high on germanium. Barriers for holes were 0.7 eV too high on average, and Al₂O₃'s and HfO₂'s on silicon 0.9 to 2.3 eV too high. Nine of the alloy channels weren't compared, SiGe among them. The channel's gap, which the barrier for electrons subtracts, is unchecked, as are the density, the permittivity and the bonds.", "properties": {}}, "caveats": ["The potential feels no long-range field, and it sets where the ions near the interface end up, and so the interface's dipole. Melting eight pairs again in r²SCAN moved their mean barriers by up to 0.7 eV, and the standard errors leave that out.", "A stack has a gap if r²SCAN gives it over 0.3 eV at its one k-point. The others are averaged in, and the mean is unsound if they are the majority.", "By our own rule, a cell is partly crystallised if its cations' strongest Bragg peak is over half a perfect crystal's. Glassy ones have 0.15 to 0.4 of it, and some lie between.", "The hybrid's gaps of these glasses can miss those of real films by about 2 eV either way. Silica's is 9.9 eV against a measured 8.9 (Afanas'ev and Stesmans, 2000)."], "against_photoemission": "This very pair wasn't compared. In the check's Ta₂O₅ on Si, the barrier for holes is 0.53 eV above one group's measured value. This design may miss by another amount.", "this_stack": {"electron_barrier_ev": 0.405, "hole_barrier_ev": 4.31, "r2scan_gap_at_one_k_point_ev": 0.585}, "mean_of_all_stacks": {"electron_barrier_ev": 0.896, "hole_barrier_ev": 3.814, "percent_with_a_gap": 100.0}, "partly_crystallised": false, "strongest_bragg_peak_of_the_cations": 0.267, "mean_atom_of_the_channel_faces": {"bonds_to_insulator_anions": 2.125, "bonds_to_insulator_cations": 0.0, "bonds_along_the_face": 0.0, "share_with_under_four_bonds": 0.0}, "largest_force_left_ev_angstrom": 0.776, "quench_ps": 13.8, "structure_from_learned_potential": {"lattice_angstrom": [[10.99, 0.0, 0.0], [0.0, 10.99, 0.0], [0.0, 0.0, 30.908]], "sites_fractional": [["Si", 0.0322, 0.0437, 0.4386], ["Si", 0.2467, 0.2528, 0.4483], ["Si", 0.9649, 0.476, 0.4431], ["Si", 0.2567, 0.7931, 0.4466], ["Si", 0.4773, 0.9809, 0.4517], ["Si", 0.7606, 0.2759, 0.4392], ["Si", 0.4595, 0.4668, 0.4374], ["Si", 0.7655, 0.7212, 0.4674], ["Ge", 0.1205, 0.3746, 0.4025], ["Si", 0.3784, 0.1271, 0.404], ["Ge", 0.1218, 0.8849, 0.3966], ["Si", 0.3637, 0.6341, 0.4043], ["Ge", 0.6154, 0.3754, 0.3955], ["Si", 0.8729, 0.1321, 0.3992], ["Ge", 0.6305, 0.8604, 0.4136], ["Si", 0.8661, 0.6276, 0.4038], ["Si", 0.9996, 0.2518, 0.3551], ["Ge", 0.2575, 0.0065, 0.3547], ["Si", 0.9956, 0.7478, 0.3573], ["Ge", 0.2459, 0.5043, 0.3572], ["Si", 0.4961, 0.2427, 0.3547], ["Ge", 0.7459, 0.9932, 0.3597], ["Si", 0.5015, 0.7499, 0.3601], ["Ge", 0.7494, 0.5049, 0.3549], ["Si", 0.1236, 0.1264, 0.3111], ["Si", 0.3764, 0.3736, 0.3111], ["Si", 0.1236, 0.6264, 0.3111], ["Si", 0.3764, 0.8736, 0.3111], ["Si", 0.6236, 0.1264, 0.3111], ["Si", 0.8764, 0.3736, 0.3111], ["Si", 0.6236, 0.6264, 0.3111], ["Si", 0.8764, 0.8736, 0.3111], ["Si", 0.9986, 0.0014, 0.2677], ["Si", 0.2514, 0.2486, 0.2677], ["Si", 0.9986, 0.5014, 0.2677], ["Si", 0.2514, 0.7486, 0.2677], ["Si", 0.4986, 0.0014, 0.2677], ["Si", 0.7514, 0.2486, 0.2677], ["Si", 0.4986, 0.5014, 0.2677], ["Si", 0.7514, 0.7486, 0.2677], ["Ge", 0.1236, 0.3736, 0.2232], ["Si", 0.3764, 0.1264, 0.2232], ["Ge", 0.1236, 0.8736, 0.2232], ["Si", 0.3764, 0.6264, 0.2232], ["Ge", 0.6236, 0.3736, 0.2232], ["Si", 0.8764, 0.1264, 0.2232], ["Ge", 0.6236, 0.8736, 0.2232], ["Si", 0.8764, 0.6264, 0.2232], ["Si", 0.9986, 0.2486, 0.1778], ["Ge", 0.2514, 0.0014, 0.1778], ["Si", 0.9986, 0.7486, 0.1778], ["Ge", 0.2514, 0.5014, 0.1778], ["Si", 0.4986, 0.2486, 0.1778], ["Ge", 0.7514, 0.0014, 0.1778], ["Si", 0.4986, 0.7486, 0.1778], ["Ge", 0.7514, 0.5014, 0.1778], ["Si", 0.1236, 0.1264, 0.1333], ["Si", 0.3764, 0.3736, 0.1333], ["Si", 0.1236, 0.6264, 0.1333], ["Si", 0.3764, 0.8736, 0.1333], ["Si", 0.6236, 0.1264, 0.1333], ["Si", 0.8764, 0.3736, 0.1333], ["Si", 0.6236, 0.6264, 0.1333], ["Si", 0.8764, 0.8736, 0.1333], ["Si", 0.0022, 0.0051, 0.087], ["Si", 0.2467, 0.2508, 0.0889], ["Si", 0.0025, 0.4968, 0.0909], ["Si", 0.2502, 0.7518, 0.0873], ["Si", 0.4993, 0.0023, 0.0902], ["Si", 0.7546, 0.2508, 0.0863], ["Si", 0.4951, 0.5009, 0.0892], ["Si", 0.7501, 0.7517, 0.0949], ["Ge", 0.1018, 0.3565, 0.0432], ["Si", 0.38, 0.1293, 0.0462], ["Ge", 0.1247, 0.8774, 0.0402], ["Si", 0.3732, 0.625, 0.0431], ["Ge", 0.6108, 0.3665, 0.0438], ["Si", 0.9008, 0.1454, 0.0397], ["Ge", 0.6312, 0.8734, 0.0505], ["Si", 0.8714, 0.6282, 0.0545], ["Si", 0.0294, 0.1698, 0.9731], ["Ge", 0.2551, 0.0256, 0.9941], ["Si", 0.9723, 0.7519, 0.0066], ["Ge", 0.249, 0.4748, 0.9997], ["Si", 0.4656, 0.2651, 0.9963], ["Ge", 0.7495, 0.0154, 0.0056], ["Si", 0.5318, 0.7321, 0.0069], ["Ge", 0.7294, 0.5224, 0.0098], ["Ta", 0.372, 0.813, 0.925], ["Ta", 0.0116, 0.2102, 0.8667], ["O", 0.4067, 0.6389, 0.816], ["O", 0.8604, 0.3751, 0.4562], ["O", 0.9544, 0.0531, 0.8806], ["O", 0.9413, 0.7432, 0.6921], ["O", 0.5432, 0.8398, 0.6596], ["O", 0.7296, 0.3252, 0.6526], ["O", 0.2491, 0.7298, 0.9477], ["O", 0.9428, 0.0327, 0.7218], ["Ta", 0.0854, 0.7118, 0.7302], ["Ta", 0.8178, 0.4347, 0.9064], ["O", 0.1701, 0.6642, 0.675], ["O", 0.4065, 0.2911, 0.86], ["O", 0.2144, 0.302, 0.5994], ["O", 0.4552, 0.6008, 0.6641], ["O", 0.0938, 0.2628, 0.7242], ["O", 0.176, 0.1688, 0.9823], ["O", 0.9886, 0.475, 0.6863], ["Ta", 0.0286, 0.8447, 0.5188], ["O", 0.9193, 0.9966, 0.6322], ["Hf", 0.5697, 0.6232, 0.8491], ["O", 0.3214, 0.0018, 0.9378], ["O", 0.095, 0.34, 0.8147], ["O", 0.584, 0.1403, 0.6836], ["O", 0.3378, 0.7295, 0.729], ["Ta", 0.848, 0.0567, 0.7767], ["O", 0.3201, 0.3439, 0.775], ["O", 0.1974, 0.4985, 0.945], ["O", 0.0081, 0.7059, 0.5591], ["Ta", 0.2725, 0.7327, 0.8282], ["O", 0.8766, 0.7908, 0.492], ["O", 0.9988, 0.5364, 0.4897], ["O", 0.1307, 0.8818, 0.7121], ["O", 0.9513, 0.6207, 0.7582], ["O", 0.7163, 0.6113, 0.6847], ["Ta", 0.3075, 0.5879, 0.6951], ["O", 0.6975, 0.6416, 0.505], ["O", 0.878, 0.8823, 0.7861], ["Ta", 0.1003, 0.6221, 0.9208], ["O", 0.5452, 0.1703, 0.8037], ["O", 0.4705, 0.6928, 0.8994], ["O", 0.9607, 0.5367, 0.9011], ["O", 0.7166, 0.0158, 0.8182], ["O", 0.3828, 0.9727, 0.6988], ["O", 0.6681, 0.3802, 0.5519], ["O", 0.3669, 0.8835, 0.4632], ["Ta", 0.1091, 0.3825, 0.6454], ["O", 0.5777, 0.8442, 0.8409], ["O", 0.7128, 0.6782, 0.8118], ["O", 0.6981, 0.5357, 0.8876], ["Ta", 0.9289, 0.9172, 0.9225], ["O", 0.2372, 0.2596, 0.5034], ["O", 0.4289, 0.4767, 0.5573], ["O", 0.6835, 0.1516, 0.576], ["O", 0.3705, 0.3743, 0.9869], ["O", 0.1838, 0.1947, 0.8846], ["Ta", 0.5593, 0.9804, 0.6992], ["Hf", 0.0361, 0.0969, 0.5992], ["O", 0.7619, 0.0146, 0.9426], ["O", 0.4683, 0.2091, 0.9439], ["Hf", 0.8101, 0.2963, 0.5918], ["O", 0.3755, 0.8871, 0.7949], ["O", 0.3602, 0.3661, 0.4513], ["O", 0.9625, 0.1421, 0.8058], ["Ta", 0.2914, 0.9003, 0.7422], ["O", 0.559, 0.9698, 0.7584], ["O", 0.7585, 0.7866, 0.6291], ["O", 0.1806, 0.5558, 0.7505], ["O", 0.4445, 0.2431, 0.5477], ["O", 0.6276, 0.6348, 0.9864], ["O", 0.0777, 0.9497, 0.5639], ["O", 0.7558, 0.1725, 0.7448], ["O", 0.8963, 0.4471, 0.5695], ["O", 0.043, 0.8, 0.9106], ["Ta", 0.3476, 0.1558, 0.892], ["Ta", 0.4781, 0.3247, 0.8024], ["O", 0.1652, 0.7799, 0.4898], ["O", 0.5275, 0.0378, 0.4985], ["Ta", 0.7557, 0.8358, 0.8273], ["Ta", 0.1013, 0.0898, 0.7128], ["O", 0.9984, 0.987, 0.4853], ["O", 0.1899, 0.4849, 0.5375], ["Ta", 0.589, 0.5238, 0.5379], ["O", 0.6259, 0.1283, 0.9918], ["O", 0.0352, 0.6466, 0.978], ["Ta", 0.3003, 0.3548, 0.5488], ["O", 0.2483, 0.4228, 0.6852], ["O", 0.0108, 0.026, 0.9615], ["O", 0.5417, 0.3446, 0.7396], ["O", 0.1793, 0.6303, 0.8624], ["O", 0.7104, 0.2768, 0.9136], ["O", 0.733, 0.9326, 0.7016], ["O", 0.9885, 0.2503, 0.9312], ["Ta", 0.6368, 0.1367, 0.9295], ["O", 0.8795, 0.8353, 0.9775], ["O", 0.5654, 0.4537, 0.8221], ["Ta", 0.6068, 0.6872, 0.6452], ["Ta", 0.8538, 0.874, 0.6656], ["O", 0.1467, 0.0947, 0.656], ["Ta", 0.6739, 0.2832, 0.7087], ["Ta", 0.5892, 0.1778, 0.5285], ["O", 0.3578, 0.0618, 0.8426], ["Ta", 0.8592, 0.5464, 0.7136], ["O", 0.2183, 0.0597, 0.7559], ["O", 0.8882, 0.3258, 0.8622], ["O", 0.1398, 0.1392, 0.4464], ["O", 0.1572, 0.7826, 0.7833], ["O", 0.4826, 0.8343, 0.9726], ["O", 0.5997, 0.6327, 0.5887], ["Ta", 0.1609, 0.3803, 0.764], ["O", 0.7822, 0.4131, 0.7355], ["O", 0.688, 0.2266, 0.4819], ["O", 0.8152, 0.831, 0.882], ["O", 0.8107, 0.454, 0.9664], ["Ta", 0.0281, 0.5396, 0.5502], ["O", 0.0951, 0.5128, 0.6113], ["O", 0.5452, 0.0602, 0.8846], ["O", 0.9818, 0.2722, 0.6342], ["Ta", 0.5133, 0.0, 0.8206], ["O", 0.5295, 0.499, 0.482], ["O", 0.9229, 0.1817, 0.5626], ["O", 0.2944, 0.8504, 0.8701]]}, "structure_after_r2scan": {"lattice_angstrom": [[10.99, 0.0, 0.0], [0.0, 10.99, 0.0], [0.0, 0.0, 30.908]], "sites_fractional": [["Si", 0.0245, 0.0354, 0.4367], ["Si", 0.233, 0.2423, 0.4473], ["Si", 0.9612, 0.4749, 0.4412], ["Si", 0.2588, 0.7926, 0.4443], ["Si", 0.4765, 0.9819, 0.4508], ["Si", 0.7598, 0.2726, 0.4369], ["Si", 0.4681, 0.4689, 0.439], ["Si", 0.7643, 0.7291, 0.4608], ["Ge", 0.1214, 0.3783, 0.4027], ["Si", 0.3793, 0.1304, 0.4053], ["Ge", 0.1189, 0.8801, 0.3954], ["Si", 0.3694, 0.6346, 0.4055], ["Ge", 0.6097, 0.367, 0.3936], ["Si", 0.8715, 0.1304, 0.3977], ["Ge", 0.6304, 0.8651, 0.4133], ["Si", 0.8642, 0.6245, 0.402], ["Si", 0.0009, 0.2522, 0.3548], ["Ge", 0.2571, 0.0074, 0.355], ["Si", 0.9936, 0.7447, 0.3557], ["Ge", 0.2502, 0.5058, 0.3573], ["Si", 0.4918, 0.2381, 0.3527], ["Ge", 0.7453, 0.9935, 0.3582], ["Si", 0.5032, 0.7506, 0.3597], ["Ge", 0.7458, 0.5011, 0.3542], ["Si", 0.1236, 0.1264, 0.3111], ["Si", 0.3764, 0.3736, 0.3111], ["Si", 0.1236, 0.6264, 0.3111], ["Si", 0.3764, 0.8736, 0.3111], ["Si", 0.6236, 0.1264, 0.3111], ["Si", 0.8764, 0.3736, 0.3111], ["Si", 0.6236, 0.6264, 0.3111], ["Si", 0.8764, 0.8736, 0.3111], ["Si", 0.9986, 0.0014, 0.2677], ["Si", 0.2514, 0.2486, 0.2677], ["Si", 0.9986, 0.5014, 0.2677], ["Si", 0.2514, 0.7486, 0.2677], ["Si", 0.4986, 0.0014, 0.2677], ["Si", 0.7514, 0.2486, 0.2677], ["Si", 0.4986, 0.5014, 0.2677], ["Si", 0.7514, 0.7486, 0.2677], ["Ge", 0.1236, 0.3736, 0.2232], ["Si", 0.3764, 0.1264, 0.2232], ["Ge", 0.1236, 0.8736, 0.2232], ["Si", 0.3764, 0.6264, 0.2232], ["Ge", 0.6236, 0.3736, 0.2232], ["Si", 0.8764, 0.1264, 0.2232], ["Ge", 0.6236, 0.8736, 0.2232], ["Si", 0.8764, 0.6264, 0.2232], ["Si", 0.9986, 0.2486, 0.1778], ["Ge", 0.2514, 0.0014, 0.1778], ["Si", 0.9986, 0.7486, 0.1778], ["Ge", 0.2514, 0.5014, 0.1778], ["Si", 0.4986, 0.2486, 0.1778], ["Ge", 0.7514, 0.0014, 0.1778], ["Si", 0.4986, 0.7486, 0.1778], ["Ge", 0.7514, 0.5014, 0.1778], ["Si", 0.1236, 0.1264, 0.1333], ["Si", 0.3764, 0.3736, 0.1333], ["Si", 0.1236, 0.6264, 0.1333], ["Si", 0.3764, 0.8736, 0.1333], ["Si", 0.6236, 0.1264, 0.1333], ["Si", 0.8764, 0.3736, 0.1333], ["Si", 0.6236, 0.6264, 0.1333], ["Si", 0.8764, 0.8736, 0.1333], ["Si", 0.0035, 0.0017, 0.0871], ["Si", 0.2464, 0.2502, 0.0893], ["Si", 0.0065, 0.4934, 0.0911], ["Si", 0.2517, 0.7475, 0.0868], ["Si", 0.4995, 0.9992, 0.0909], ["Si", 0.7541, 0.253, 0.0864], ["Si", 0.4953, 0.4997, 0.0892], ["Si", 0.7489, 0.7513, 0.0943], ["Ge", 0.0995, 0.349, 0.0421], ["Si", 0.3765, 0.1223, 0.0474], ["Ge", 0.12, 0.8673, 0.0397], ["Si", 0.3715, 0.6168, 0.0416], ["Ge", 0.6076, 0.3631, 0.0434], ["Si", 0.8977, 0.1401, 0.0401], ["Ge", 0.6208, 0.8654, 0.0491], ["Si", 0.8673, 0.6179, 0.0556], ["Si", 0.0151, 0.1429, 0.9749], ["Ge", 0.2482, 0.0184, 0.9968], ["Si", 0.9688, 0.7358, 0.0078], ["Ge", 0.2606, 0.4538, 0.0002], ["Si", 0.4752, 0.2418, 0.9972], ["Ge", 0.7343, 0.0182, 0.0091], ["Si", 0.526, 0.7234, 0.0043], ["Ge", 0.7257, 0.5177, 0.0091], ["Ta", 0.3518, 0.81, 0.9241], ["Ta", 0.9873, 0.1815, 0.8716], ["O", 0.4026, 0.6293, 0.8097], ["O", 0.8572, 0.3737, 0.4541], ["O", 0.9138, 0.0334, 0.8821], ["O", 0.9813, 0.7604, 0.6909], ["O", 0.577, 0.8321, 0.6517], ["O", 0.7557, 0.3175, 0.6532], ["O", 0.2393, 0.7175, 0.949], ["O", 0.9709, 0.0093, 0.7206], ["Ta", 0.1131, 0.7091, 0.7298], ["Ta", 0.8073, 0.4273, 0.9039], ["O", 0.2042, 0.6705, 0.669], ["O", 0.3885, 0.2728, 0.8555], ["O", 0.2519, 0.3251, 0.5909], ["O", 0.4869, 0.6015, 0.6638], ["O", 0.122, 0.2336, 0.7151], ["O", 0.1633, 0.1544, 0.981], ["O", 0.027, 0.4427, 0.6929], ["Ta", 0.0282, 0.8391, 0.5148], ["O", 0.9129, 0.0061, 0.6336], ["Hf", 0.5592, 0.6172, 0.8448], ["O", 0.307, 0.9906, 0.9395], ["O", 0.0815, 0.3599, 0.7956], ["O", 0.6058, 0.1295, 0.6788], ["O", 0.359, 0.7274, 0.7285], ["Ta", 0.8645, 0.0313, 0.7725], ["O", 0.3201, 0.3407, 0.7684], ["O", 0.1963, 0.4799, 0.9458], ["O", 0.9985, 0.7033, 0.556], ["Ta", 0.2709, 0.7182, 0.8316], ["O", 0.8833, 0.7903, 0.4839], ["O", 0.9958, 0.5308, 0.4886], ["O", 0.1738, 0.876, 0.7157], ["O", 0.9683, 0.614, 0.7515], ["O", 0.7542, 0.5883, 0.6798], ["Ta", 0.3309, 0.5893, 0.6909], ["O", 0.698, 0.6606, 0.5023], ["O", 0.8971, 0.8618, 0.788], ["Ta", 0.0972, 0.6016, 0.9223], ["O", 0.5288, 0.1488, 0.8002], ["O", 0.4432, 0.6924, 0.8903], ["O", 0.9564, 0.5206, 0.9005], ["O", 0.7139, 0.9847, 0.8051], ["O", 0.4021, 0.9573, 0.6829], ["O", 0.6766, 0.3725, 0.5487], ["O", 0.3647, 0.8863, 0.462], ["Ta", 0.1474, 0.3724, 0.6353], ["O", 0.5814, 0.8201, 0.8352], ["O", 0.7133, 0.6571, 0.8075], ["O", 0.6876, 0.5279, 0.8842], ["Ta", 0.9113, 0.89, 0.9248], ["O", 0.2247, 0.2563, 0.5009], ["O", 0.4471, 0.5039, 0.5434], ["O", 0.6781, 0.1507, 0.5764], ["O", 0.3791, 0.351, 0.9833], ["O", 0.1632, 0.1758, 0.8803], ["Ta", 0.5726, 0.9688, 0.691], ["Hf", 0.0335, 0.0845, 0.5959], ["O", 0.7499, 0.0045, 0.9478], ["O", 0.4618, 0.1872, 0.9388], ["Hf", 0.8112, 0.2906, 0.5887], ["O", 0.3763, 0.8811, 0.7995], ["O", 0.3633, 0.3935, 0.4666], ["O", 0.9639, 0.1201, 0.8072], ["Ta", 0.346, 0.9028, 0.7389], ["O", 0.5292, 0.9473, 0.7504], ["O", 0.7914, 0.7792, 0.6324], ["O", 0.2078, 0.5567, 0.7418], ["O", 0.4509, 0.2575, 0.5406], ["O", 0.6255, 0.6287, 0.9843], ["O", 0.0745, 0.9368, 0.5628], ["O", 0.7745, 0.1534, 0.7413], ["O", 0.8976, 0.4421, 0.5676], ["O", 0.0273, 0.7781, 0.9106], ["Ta", 0.3295, 0.1533, 0.8931], ["Ta", 0.4682, 0.3105, 0.7973], ["O", 0.1672, 0.7744, 0.4876], ["O", 0.5259, 0.0358, 0.4983], ["Ta", 0.7619, 0.812, 0.8237], ["Ta", 0.1346, 0.0629, 0.7068], ["O", 0.9987, 0.9886, 0.4859], ["O", 0.1934, 0.4974, 0.5344], ["Ta", 0.6129, 0.5246, 0.5315], ["O", 0.6108, 0.1384, 0.9899], ["O", 0.0309, 0.6304, 0.9785], ["Ta", 0.3169, 0.3769, 0.5312], ["O", 0.2741, 0.4229, 0.6787], ["O", 0.0053, 0.0008, 0.9588], ["O", 0.5573, 0.3244, 0.7387], ["O", 0.1824, 0.6106, 0.8649], ["O", 0.7047, 0.2674, 0.9101], ["O", 0.7449, 0.9183, 0.7079], ["O", 0.9729, 0.2258, 0.9333], ["Ta", 0.6343, 0.1251, 0.9261], ["O", 0.8678, 0.8111, 0.9784], ["O", 0.5474, 0.4402, 0.8202], ["Ta", 0.6425, 0.6746, 0.6426], ["Ta", 0.8732, 0.8784, 0.6697], ["O", 0.1594, 0.0648, 0.6488], ["Ta", 0.692, 0.2677, 0.7079], ["Ta", 0.592, 0.1768, 0.5267], ["O", 0.3711, 0.0402, 0.8534], ["Ta", 0.8841, 0.5155, 0.7126], ["O", 0.2699, 0.0605, 0.746], ["O", 0.8876, 0.3139, 0.8612], ["O", 0.1341, 0.13, 0.4423], ["O", 0.1539, 0.7548, 0.787], ["O", 0.4784, 0.8181, 0.9669], ["O", 0.6369, 0.6162, 0.588], ["Ta", 0.1614, 0.3786, 0.7477], ["O", 0.8001, 0.3933, 0.7382], ["O", 0.693, 0.2178, 0.4801], ["O", 0.7998, 0.8123, 0.8811], ["O", 0.7985, 0.4475, 0.9632], ["Ta", 0.0271, 0.5391, 0.5486], ["O", 0.0941, 0.5092, 0.6098], ["O", 0.5806, 0.0332, 0.8787], ["O", 0.0187, 0.264, 0.6262], ["Ta", 0.5183, 0.9829, 0.8211], ["O", 0.5792, 0.4855, 0.4738], ["O", 0.9163, 0.17, 0.5607], ["O", 0.262, 0.8456, 0.8712]]}, "definitions": "The barrier for holes is the channel's valence edge less the insulator's, and that for electrons is the insulator's conduction edge less the channel's. By our own rule, the glass's valence edge passes over one filled level for every 20 anions, which in oxides usually puts it 0.2 to 0.7 eV under the highest, and with nitrogen can put it further. Its conduction edge passes over up to as many empty levels that are spread over fewer than ten atoms.", "run_times": ["r²SCAN and HSE06 on the channel's crystal in our DFT code (8 atoms): 120 s on 16 vCPUs (Intel Xeon).", "melt, quench and vibrations of the glass with PET-MAD, 6 runs (100 atoms): 1,590 to 1,985 s each on 4 vCPUs (AMD EPYC).", "r²SCAN relaxation of the glass in our DFT code, 6 runs (100 atoms): 165 to 435 s each on 16 vCPUs (AMD EPYC, Intel Xeon).", "levels of the glass in our DFT code, once with HSE06 and twice with dielectric-dependent PBE0, 6 runs (100 atoms): 236 to 501 s each on 16 vCPUs (AMD EPYC).", "melt and quench of the insulator on the channel with PET-MAD, 10 runs (211 atoms): 512 to 1,858 s each on 16 vCPUs (AMD EPYC, Intel Xeon).", "r²SCAN relaxation of the stack in our DFT code, 10 runs (211 atoms): 133 to 450 s each on 16 vCPUs (AMD EPYC, Intel Xeon)."]}